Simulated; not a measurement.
{"formula": "Cu2GeTe3", "space_group": "Fdd2", "property": "Bader charges", "method": {"name": "r²SCAN+rVV10, with Bader's analysis of the density", "program": "our DFT code", "known_error": "In our tests on over 100 crystals, our DFT code's and VASP's mean charges of an element differed by 0.01 e in the median, and by about 0.3 e at most, in perchlorates, where our DFT code's match a calculation with all the electrons."}, "notes": ["Sites are numbered by element in the order of the structure's list, and are given only where an element's atoms differ by 0.05 e or more.", "A Bader charge is not an oxidation state: in a salt it's usually smaller, and in an alloy it also counts how the atoms share the space.", "Our own script averages the atoms' charges, and gives any maximum of the density on a bond between two like atoms of a non-metal or metalloid to those atoms.", "Electrons between the atoms, as in an electride, count as an atom's unless the density has a maximum there.", "The values leave out spin–orbit coupling.", "The remaining notes are on the crystal's structure and ground state.", "r²SCAN+rVV10 puts Cu's and Ag's filled d levels too high, so such a compound's gap is typically 0.6 to 1.1 eV too narrow, and can close."], "structure": {"cell": {"a": 8.427, "b": 25.269, "c": 11.893}, "sites": [["Cu", "8a", 0, 0, 0], ["Cu", "8a", 0, 0, 0.4954], ["Cu", "16b", 0.0085, 0.168, 0.4931], ["Ge", "16b", 0.0129, 0.3326, 0.4944], ["Te", "16b", 0.0025, 0.2511, 0.8662], ["Te", "16b", 0.0077, 0.4164, 0.8781], ["Te", "16b", 0.0079, 0.0799, 0.8668]], "relaxed_in": "r²SCAN+rVV10", "starting_structure": "a calculated one from the Materials Project"}, "values": {"mean_charges_e": {"Cu": 0.19, "Ge": 0.4, "Te": -0.26}, "charges_of_unlike_sites_e": {"Te1": -0.29, "Te2": -0.28, "Te3": -0.22}, "mean_basin_volumes_Å3": {"Cu": 16.7, "Ge": 21.4, "Te": 34.5}}, "ground_state": {"method": "r²SCAN+rVV10", "program": "our DFT code", "energy_above_hull_meV_per_atom": 19, "magnetic_order": "none"}, "notes_on_the_results": {"notes": ["The remaining notes are on the crystal's structure and ground state.", "Spin–orbit coupling takes the ground state's density of states at the Fermi level from 0.07 to 0.10 per eV per atom."]}, "run_times": {"this_property": ["Our DFT code, r²SCAN+rVV10 single point with Bader charges (24 atoms, 135 k-points): 92 s on 16 vCPUs (Intel Xeon)."]}}